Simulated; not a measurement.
{"formula": "Sr3Mg7Zn4", "space_group": "C2/m", "property": "orbital make-up of the electronic states", "method": {"name": "r²SCAN, with Löwdin's projections of the states", "program": "our DFT code", "known_error": "In our tests on 61 crystals, our DFT code and VASP agreed within 0.05 eV on a centre and 1 point on a share nine times in ten, but another choice of orbitals often changes a share by 10 to 60% of itself, and typically moves a centre by 0.1 eV, or by 0.3 for an early metal's d and 0.7 for a metal's p."}, "notes": ["Our DFT code projects the states on free atoms' orbitals, made orthogonal by Löwdin's method, and our own script averages over energy, so counts and shares are approximate.", "A shell's centre is the mean energy of the middle 80% of its filled states, over all its element's atoms, and its marks are the means around their 10% and 90% points. Its count includes its share of the bonds, so a formally empty shell has one too.", "In our tests against measurement (in arXiv:1505.05245 and arXiv:2007.11150), r²SCAN put the d states of Zn and Cd 1.6 to 3.2 eV too high.", "Energies are from the Fermi level, and states are counted down to −17 eV. A shell may have gaps between its marks, so its centre is a mean and needn't be a level. Weight in a distant band can pull a mark far out, and the centre too.", "Densities of states are of both spins, and are converged to about 5%, except beside narrow peaks and in dips. Those at the Fermi level are averaged over about 0.1 eV, so beside a steep edge they take in its tail.", "The empty d shell of Sr is projected on for the shares, and not for the counts.", "The d shell of Sr is wide enough to take in part of the neighbours' states, so its weight at the Fermi level can be too high."], "caution": "Some of these results are doubtful; see the notes after them.", "structure": {"cell": {"a": 17.381, "b": 4.734, "c": 10.286, "beta": 123.69}, "sites": [["Sr", "2a", 0, 0, 0], ["Sr", "4i", 0.3038, 0, 0.2988], ["Mg", "2c", 0, 0, 0.5], ["Mg", "4i", 0.1564, 0, 0.4224], ["Mg", "4i", 0.321, 0, 0.9816], ["Mg", "4i", 0.4953, 0, 0.7035], ["Zn", "4i", 0.1191, 0, 0.8308], ["Zn", "4i", 0.3378, 0, 0.7171]], "relaxed_in": "r²SCAN", "starting_structure": "a calculated one from the Alexandria database"}, "values": {"filled_shells": {"Zn 3d": {"electrons_per_atom": 10.0, "centre_eV": -7.28, "lower_mark_eV": -7.3, "upper_mark_eV": -7.2}}, "states_at_the_fermi_level_per_eV_per_atom": 0.57, "mean_states_per_eV_per_atom_in_ranges_from_the_fermi_level": {"−1.5 to 0 eV": 0.48, "−0.3 to 0 eV": 0.59, "0 to 0.3 eV": 0.55, "0 to 1.5 eV": 0.47}, "shares_at_the_fermi_level_percent": {"Sr 4d": 39, "the rest": 61}, "states_at_the_fermi_level_per_eV_per_atom_of_its_element": {"Sr 4d": 1.04, "Zn 3d": 0.005}}, "ground_state": {"method": "r²SCAN", "program": "our DFT code", "energy_above_hull_meV_per_atom": 24, "magnetic_order": "none"}, "notes_on_the_results": {"notes": ["Within 1.5 eV of the Fermi level the density of states, per eV and atom and averaged over about 0.1 eV, is highest (0.60) at −0.15 eV. Within 1.5 eV of the Fermi level it is lowest (0.33) at the lower end of that range.", "The rest of the states lies in shells that aren't named, such as most elements' outer s, or in no orbital, as between the atoms. At the Fermi level it is so large that the named shells are a poor description. Most metals' empty p shells aren't projected on, so their neighbours' counts and shares take in part of that weight."]}, "run_times": {"this_property": ["Our DFT code, r²SCAN single point with density of states, 2 runs (14 atoms, 8×8×8 k-mesh, 15×15×15 k-mesh for the density of states): 2.2 to 2.3 min each on 16 vCPUs (AMD EPYC).", "Of these, the runs added for the analysis of the shells (methods run: r²SCAN) used 35 vCPU-minutes.", "Of these, the runs added for the analysis of the Fermi level (methods run: r²SCAN) used 37 vCPU-minutes.", "A calculation may also rest on runs that weren't added for it."]}}